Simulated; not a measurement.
{"formula": "BaHgSnS4", "space_group": "Pnn2", "property": "relaxed structure and formation energy", "method": {"name": "r²SCAN+rVV10", "program": "dft"}, "notes": ["A learned potential took the relaxation's first steps, and DFT finished it. No distortion of lower symmetry was looked for, except any that an order of spins or orbitals brings, so the crystal may be unstable against one.", "The values with spin–orbit coupling rest on a further run, with no atom moved. All the others leave it out.", "The hull is built from a list of measured and predicted phases of these elements, in the same method. Most of those were relaxed by a learned potential and then loosely by DFT, which in a few left the potential's cell as it was.", "A label such as Ba1 counts that element's sites, in the structure's order.", "The gap in r²SCAN+rVV10 is typically 20 to 30% too narrow, by our tests."], "caution": "Some of these results are doubtful; see the notes after them.", "structure": {"cell": {"a": 10.795, "b": 10.88, "c": 6.637}, "sites": [["Ba", "2a", 0, 0, 0.0314], ["Ba", "2b", 0, 0.5, 0], ["Hg", "4c", 0.1754, 0.1971, 0.5523], ["Sn", "4c", 0.2114, 0.7622, 0.5316], ["S", "4c", 0.0495, 0.756, 0.769], ["S", "4c", 0.0964, 0.2567, 0.2299], ["S", "4c", 0.2267, 0.5798, 0.3182], ["S", "4c", 0.2346, 0.9279, 0.3041]], "relaxed_in": "r²SCAN+rVV10", "before_relaxation": {"source": "a measured one from the Crystallography Open Database", "space_group": "Pnn2", "cell": {"a": 10.804, "b": 10.84, "c": 6.613}, "sites": [["Ba", "2a", 0, 0, 0], ["Ba", "2b", 0, 0.5, 0.0272], ["Hg", "4c", 0.1734, 0.2468, 0.5667], ["Sn", "4c", 0.2127, 0.7574, 0.5302], ["S", "4c", 0.052, 0.75, 0.7687], ["S", "4c", 0.097, 0.257, 0.2257], ["S", "4c", 0.233, 0.583, 0.2967], ["S", "4c", 0.236, 0.924, 0.3057]]}}, "values": {"formation_energy_eV_per_atom": -1.047, "energy_above_hull_meV_per_atom": 3, "cohesive_energy_eV_per_atom": 3.72, "band_gap_eV": 2.35, "gap_is_direct": true, "least_direct_gap_eV": 2.35, "density_g_per_cm3": 4.98, "volume_Å3_per_atom": 27.84, "magnetic_order": "none", "formation_energy_with_spin_orbit_eV_per_atom": -1.047, "band_gap_with_spin_orbit_eV": 2.34, "least_direct_gap_with_spin_orbit_eV": 2.34, "dimensions_of_bonding": 3, "is_polar": true, "nearest_neighbours_Å": {"Sn–S": 2.35, "Hg–S": 2.39, "Ba–S": 3.21}, "neighbours": {"Ba1 and Ba2": "8 S at 3.21 to 3.38 Å", "Hg": "4 S (2 at 2.39 to 2.42 and 2 at 2.87 to 3.17 Å, the nearest two 162° apart) [HgS₄, with angles of 82 to 162°; 1 more S at 3.42 Å]", "Sn": "4 S at 2.35 to 2.46 Å [SnS₄ tetrahedron, angles 103 to 122°]", "S1 and S4": "1 Sn at 2.35 to 2.36 Å, 1 Hg at 2.87 to 3.17 Å and 2 Ba at 3.21 to 3.24 Å", "S2 and S3": "1 Hg at 2.39 to 2.42 Å, 1 Sn at 2.44 to 2.46 Å (Hg–S–Sn 91 to 101°) and 2 Ba at 3.23 to 3.38 Å"}, "shortest_distances_of_other_pairs_Å": {"Hg–Sn": 3.48}, "lowest_mixture_of_other_formulas": [{"formula": "BaSnS3", "space_group": "Pnma", "share_of_atoms": 0.714, "formation_energy_eV_per_atom": -1.373, "structure_is_from": "the Materials Project"}, {"formula": "HgS", "space_group": "P3_221", "share_of_atoms": 0.286, "formation_energy_eV_per_atom": -0.242, "structure_is_from": "the Materials Project"}], "energy_above_that_mixture_meV_per_atom": 3}, "measured": ["Measured at an unlisted temperature: a = 10.804 Å, b = 10.840 Å and c = 6.613 Å (Zeitschrift für Naturforschung B 35, 7, 1980; COD 7221176). The relaxed volume is 0.7% larger. In the measured cell, the relaxed fractional coordinates put the farthest atom 0.55 Å from its measured place. One Hg atom's 4 nearest S in the measured crystal lie at a mean of 2.60 Å, and in the relaxed one the same atoms lie at a mean of 2.71 Å. Either the calculation or the measurement may be at fault, since published coordinates are often much less sure than the cell.", "Measured on BaHgSnS4 (β, orthorhombic): band gap 2.77 eV.", "Measured on BaHgSnS4 (Ama2): band gap 2.77 eV (powder).", "Measured on BaHgSnS4 (β, orthorhombic): density 4.96 g/cm³ (directly measured density).", "Measured on BaHgSnS4 (β, orthorhombic): density 5.01 g/cm³ (calculated from X-ray cell).", "Measured: volume 27.66 Å³/atom (diffraction)."], "notes_on_the_results": {"notes": ["The crystal's relaxation moved far from the starting structure.", "Through its 8 S, each Ba shares edges with 2 Ba, 2 Hg and 2 Sn, and corners with 4 Ba, 4 Hg and 4 Sn. Through its 4 S, Hg shares edges with 2 Ba and 1 Sn, and corners with 4 Ba and 2 Sn. Through its 4 S, Sn shares edges with 2 Ba and 1 Hg, and corners with 4 Ba and 2 Hg.", "The formation energy is relative to bcc Ba, solid Hg, grey Sn and orthorhombic S₈.", "Another structure of this formula, one from the Materials Project in space group Ama2, lies 2 meV per atom above the crystal, which counts as a tie, and has nearly the same volume.", "No moments survive from a start with parallel spins.", "The band gap is direct, at Γ."], "on_the_method": {"known_error": "On compounds with a large volume per atom in our tests, it missed measured formation enthalpies by 0.06 eV per atom and volumes by 1.7% on average. Its competing phases and elements may have used any of our builds. Put on one zero, their energies agreed within 0.13 meV per atom in nine of ten, but about one magnetic run in fifty ended in another state."}}, "run_times": {"relaxation_and_ground_state": ["The learned potential PET-MAD, first guess at the structure, which DFT may not use (28 atoms): 15 s on 4 vCPUs (AMD EPYC).", "r²SCAN+rVV10 single point, 2 runs (28 atoms): 18 s (54 k-points) and 30 s (16 k-points, spin-polarised) on 16 vCPUs (AMD EPYC).", "r²SCAN+rVV10 single point (28 atoms, 12 k-points): 24 s on 4 vCPUs (AMD EPYC).", "r²SCAN+rVV10 relaxation (28 atoms, 16 k-points, 8 steps): 28 s on 16 vCPUs (AMD EPYC).", "r²SCAN+rVV10 single point with band energies, 2 runs (28 atoms, 16 k-points): 11 s (bands at 4 k-points) and 21 s (bands at 47 k-points) on 16 vCPUs (AMD EPYC).", "r²SCAN+rVV10+SOC single point with band energies (28 atoms, 12 k-points, bands at 13 k-points): 56 s on 16 vCPUs (AMD EPYC).", "Together these used 46 vCPU-minutes."]}}